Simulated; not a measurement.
{"formula": "LiRuIn2", "space_group": "Fm-3m", "property": "surface energy and work function", "of": {"face": "(1 0 0)", "termination": "half a plane of In, with LiRu at 1.62 Å beneath it as cut"}, "method": {"name": "r²SCAN on a slab", "program": "dft", "known_error": "In our r²SCAN tests, work functions were 0.2 eV too low on average and up to 0.7 (37 faces of 16 crystals), and five elements' mean surface energies within 21% of measurement; compounds' are untested."}, "notes": ["The surface stress is rough: in our test on one face of a metal, it went from 0.8 to 1.9 N/m with the mesh and the thickness.", "The cut leaves half of one plane on each side, and a face that ends in a whole plane can have very different values.", "The cut breaks 19.1 In–In (3.23 Å), 19.1 Li–In (2.80 Å), 19.1 Ru–In (2.80 Å) and 9.6 Li–Ru (3.23 Å) bonds per nm², for the two new faces together.", "The slab is bare and stoichiometric. A learned potential (PET-OMat) chose its cut and starting positions, from which r²SCAN relaxed it. A reconstruction may have been missed, and no other thickness was tried."], "caution": "Some of these results are doubtful; see the notes after them.", "values": {"surface_energy_J_per_m2": 1.25, "work_function_eV": 3.59, "tensile_surface_stress_averaged_over_directions_N_per_m": 1.1, "outer_atoms_move_out_from_slab_middle_A": {"In": -0.26}}, "structure": {"cell": {"a": 6.464}, "sites": [["Li", "4a", 0, 0, 0], ["Ru", "4b", 0.5, 0.5, 0.5], ["In", "8c", 0.25, 0.25, 0.25]], "relaxed_in": "r²SCAN", "starting_structure": "a measured one from the Crystallography Open Database", "slab": {"atoms": 40, "thickness_A": 16.2, "surface_cell": {"a": 6.46, "b": 6.46, "gamma": 90.0}}}, "ground_state": {"method": "r²SCAN", "program": "dft", "energy_above_hull_meV_per_atom": 54, "magnetic_order": "none"}, "notes_on_the_results": {"notes": ["Relaxing moves Li atoms by up to 1.4 Å, so the values are of a face that has rearranged, and may no longer end as it was cut.", "Another cut of this face gives 1.46 J/m², as the mean of its two sides."]}, "run_times": {"this_property": ["The learned potential PET-OMat, first guess at the structure, which DFT may not use (4 atoms): 6 s on 4 vCPUs (AMD EPYC).", "The learned potential PET-OMat, screening and relaxations of candidate slabs, 3 runs (at most 112 atoms): from 28 s (1 face) to 91 s (8 faces) on 16 vCPUs (AMD EPYC), summing to 2.7 min.", "r²SCAN relaxation in a fixed cell, 5 runs (cell with vacuum): from 21 s (28 atoms, 48 k-points, 5 steps) to 42 s (40 atoms, 36 k-points, 4 steps) on 16 vCPUs (AMD EPYC), summing to 2.3 min.", "r²SCAN single point, 5 runs: from 32 s (4 atoms, 2,592 k-points) to 69 s (4 atoms, 3,132 k-points) on 4 vCPUs (AMD EPYC), summing to 4.0 min.", "r²SCAN single point, 5 runs: from 14 s (20 atoms, 144 k-points, cell with vacuum) to 41 s (40 atoms, 81 k-points, cell with vacuum) on 16 vCPUs (AMD EPYC), summing to 2.3 min.", "Together these used 2.2 vCPU-hours.", "These runs were for 5 cuts of its faces together."]}}